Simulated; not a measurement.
{"step": "H in the O vacancy → the vacancy + H on a nearby anion, in a cell of charge +1", "site": "a vacancy of O", "place": "2.0 Å into the amorphous HfO₂ from interface 1, amorphous In₃GaZn₂O₈ under amorphous HfO₂", "stack": "amorphous HfO₂ on amorphous In₃GaZn₂O₈", "series": ["the reactions of one O vacancy (at O193, a vacancy of O) in a stack of amorphous HfO₂ on amorphous In₃GaZn₂O₈, by the reagent", "the step H in the O vacancy → the vacancy + H on a nearby anion, in a cell of charge +1, at the O vacancy of amorphous HfO₂ in a stack of amorphous HfO₂ on amorphous In₃GaZn₂O₈, by its depth at interface 1, amorphous In₃GaZn₂O₈ under amorphous HfO₂", "H in the O vacancy → the vacancy + H on a nearby anion, in a cell of charge +1, at the vacancy that O193 leaves in a stack of amorphous HfO₂ on amorphous InGa₃Zn₂O₈, and in stacks made from the same glass, by the channel's share of In among In and Ga"], "model": "The clean cell has 260 atoms and is 11.0 × 11.0 Å in the plane. It repeats 14 Å of amorphous In₃GaZn₂O₈ and 12 Å of amorphous HfO₂, with no vacuum. The periodic stack has 14 Å of amorphous In₃GaZn₂O₈ and 12 Å of amorphous HfO₂, with two abrupt interfaces and no hydrogen. Both glasses were melted and quenched together, with walls to keep their cations from mixing, on the learned potential NEP89, and then annealed on the learned potential PET-MAD, while a restraint kept the layers from polarising along the normal. This one was chosen from 8 that r²SCAN relaxed, by their energies, gaps, built-in fields and odd coordinations. It was quenched as InGaZnO₄, and In then replaced half of the Ga, evenly in depth and on the sites with more neighbours. r²SCAN aged it by keeping whichever of 812 local disturbances lowered it, and relaxed its atoms and its period at a fixed area. The glass rearranged on that replacement, with atoms moving by up to 2.3 Å, so a site may have other neighbours than in the InGaZnO₄ stack. The disorder of so small a cell leaves a built-in field of about 0.4 V/nm in the amorphous In₃GaZn₂O₈, in r²SCAN. It is one model of many possible local structures.", "method": "Plane-wave PAW DFT in our DFT code, with waves that fade out about a cutoff of 510 eV and end at 561, the one k-point (¼, ¼, ¼) and 0.01 eV of Gaussian smearing. A model of springs sketched routes for this step, with its possible partners and the sides from which they meet. A learned potential followed those, and proposed 4 routes. The meta-GGA r²SCAN took a single point at each one's top, and relaxed the ends of each, with all atoms free in a fixed lattice. It ran a climbing-image nudged elastic band of five inner images on 2 of them, and the one with about the lowest top is given, with a preference for the named bonds and for low ends. The screened hybrid HSE06 then relaxed that route's ends and band again. The values in the double range-separated hybrid HISS are single points on HSE06's structures. A charge's periodic images are removed by this study's own solution of Komsa and Pasquarello's model for layered dielectrics. A band edge is the bulk's in the same functional, lined up by the potential in its layer. Every functional's start, top and end were solved with a search for lower electronic states. This is one step at one site of one model, and another mechanism can be lower. The energies have no vibrations, tunnelling or temperature.", "known_errors": "Against 10 measured activation energies of H₂'s reaction with dangling bonds and of the H's loss, with zero-point terms, HSE06 was 0.35 eV off on average (16% of their size). That missed our marks, but beat predicting no change between like cases. The others' mean misses were: HISS 0.36 eV (17%), r²SCAN 0.39 eV (18%). At the Si and Ge of a channel, its barriers counted from H₂ in the gas were on average 0.33 eV too low (21%), and its energies to free an H atom 0.48 eV too high (18%). Some of the measured barriers count from H₂ dissolved in the oxide, which could move that first error by 0.1 eV (6%) either way. Those are all in Si, SiGe, SiC or SiO₂, and no other material's, passivant's or step's energy was checked. In 162 cases drawn at random, a wider search from another seed found a top over 0.1 eV lower in r²SCAN for 11, by up to 1.05 eV (65% of its barrier). In 124 cases, VASP's r²SCAN barrier on the same structures differed by 0.01 eV on average (0.9%).", "notes": ["In r²SCAN an atom over 5 Å away moves by over 0.4 Å between the ends, so the energies may include a change in the stack itself.", "In r²SCAN another route's end, with the products placed otherwise, lies 1.69 eV under this one's, so the barrier from there is that much higher.", "The two paths differ in whether In5–O260 changes, so some of the functionals' spread may come from that."], "conventions": "The reaction energy is the end's less the start's. Each is this route's own local minimum, with the reactants or the products side by side, and their lowest form can lie well under it. Atoms keep their numbers in the clean stack, but for added ones and the site's own H, which follow those, and z runs across the layers. Each near atom is given in one periodic image, so a bond may cross the cell's edge. An IAO charge is an atom's charge in our DFT code's intrinsic atomic orbitals. This thin cell's gap is wider than the bulk's, so it can hold a carrier on atoms that it would leave in a thick layer.", "bonds_in_HSE06": {"broken": ["Zn57–H261", "Hf144–O195", "Hf144–H261"], "formed": ["In5–O195", "O88–H261"]}, "barrier_eV": {"HSE06": 1.92, "HISS": 2.17, "r²SCAN": 1.87}, "reverse_barrier_eV": {"HSE06": 0.45, "HISS": 0.51, "r²SCAN": 0.33}, "reaction_energy_eV": {"HSE06": 1.47, "HISS": 1.67, "r²SCAN": 1.54}, "agreement_of_the_functionals": {"spread_of_the_barrier": "0.30 eV, or 16% of HSE06's barrier", "all_give_the_reaction_energy_one_sign": true}, "paths": {"HSE06": {"distance_along_it_angstrom": [0.0, 0.55, 1.09, 1.69, 2.21, 2.8, 3.42], "uncorrected_energy_eV": [0.0, 0.01, 0.16, 0.87, 1.91, 1.51, 1.45], "lengths_angstrom": {"In5–O195": [3.16, 2.7, 2.57, 2.52, 2.51, 2.46, 2.44], "Zn57–H261": [1.74, 1.73, 1.7, 1.71, 1.97, 2.43, 2.88], "O88–H261": [2.7, 2.69, 2.45, 1.91, 1.29, 0.98, 0.97], "Hf144–O195": [2.49, 2.82, 2.85, 2.88, 2.93, 3.0, 3.02], "Hf144–H261": [2.26, 2.24, 2.61, 3.1, 3.39, 3.81, 4.27], "Hf178–H261": [2.49, 2.52, 2.36, 2.22, 2.16, 2.36, 2.62]}}, "r²SCAN": {"distance_along_it_angstrom": [0.0, 0.56, 1.25, 1.83, 2.3, 2.95, 3.45], "uncorrected_energy_eV": [0.0, 0.08, 0.74, 1.87, 1.6, 1.55, 1.53], "lengths_angstrom": {"In5–O195": [3.27, 3.23, 3.21, 3.18, 3.16, 2.9, 2.48], "In5–O260": [2.49, 2.55, 2.57, 2.6, 2.6, 2.81, 3.12], "Zn57–H261": [1.71, 1.69, 1.68, 1.98, 2.39, 2.85, 2.87], "O88–H261": [2.71, 2.52, 1.96, 1.27, 0.99, 0.97, 0.97], "Hf144–O195": [2.47, 2.43, 2.42, 2.47, 2.52, 2.7, 3.0], "Hf144–H261": [2.26, 2.58, 3.17, 3.51, 3.84, 4.24, 4.25], "Hf178–H261": [2.49, 2.35, 2.23, 2.17, 2.32, 2.59, 2.63]}}}, "hydrogen's_vibrations_in_r²SCAN": {"moving_atoms_with_all_others_held": ["H261"], "harmonic_modes_per_cm": {"start": [777, 975, 1259], "top": ["1275i", 1073, 1304], "end": [585, 1018, 3478]}, "zero_point_energy_to_add_eV": {"barrier": {"H": -0.039, "D": -0.028}, "reverse_barrier": {"H": -0.168, "D": -0.119}, "reaction_energy": {"H": 0.128, "D": 0.091}}}, "rates": {"about": "Estimates as (kT/h) exp(−barrier/kT), with any zero-point term above, and with no entropy or tunnelling. They are for atoms that already lie as at that end, so the supply of a reactant isn't in them. A barrier under 0.15 eV has none, nor has a path with no top between its ends, or an end that is held or that lies over a dip. The isotope ratio is from the harmonic partition functions of the modes above. An error of 0.1 eV is a factor of 18 at 125 °C, and of 6 at 400 °C.", "forward at 125 °C": {"log10_per_second": {"HSE06": -10.9, "HISS": -14.1, "r²SCAN": -10.3}, "spread_in_decades": 3.8, "rate_over_that_with_D_for_every_moving_H": 1.5}, "forward at 400 °C": {"log10_per_second": {"HSE06": -0.9, "HISS": -2.8, "r²SCAN": -0.6}, "spread_in_decades": 2.2, "rate_over_that_with_D_for_every_moving_H": 1.5}, "reverse at 125 °C": {"log10_per_second": {"HSE06": 9.3, "HISS": 8.6, "r²SCAN": 10.9}, "spread_in_decades": 2.3, "rate_over_that_with_D_for_every_moving_H": 4.6}, "reverse at 400 °C": {"log10_per_second": {"HSE06": 11.0, "HISS": 10.6, "r²SCAN": 11.9}, "spread_in_decades": 1.3, "rate_over_that_with_D_for_every_moving_H": 2.6}}, "electrons_in_HSE06": {"gap of amorphous In₃GaZn₂O₈, eV": 2.26, "start": {"iao_charges": {"H261": -0.42, "Zn57": 1.48, "Hf144": 1.5, "Hf179": 1.54, "Hf178": 1.47, "O88": -0.77}, "localised orbitals over the valence edge of amorphous In₃GaZn₂O₈": [{"eV": -0.41, "spin": "both", "filling": 1.0, "largest_shares": {"H261": 0.21, "O88": 0.16, "O113": 0.14, "O221": 0.04}}, {"eV": 4.96, "spin": "both", "filling": 0.0, "largest_shares": {"Hf144": 0.09, "Hf178": 0.07, "H261": 0.05, "O113": 0.03}}]}, "top": {"iao_charges": {"H261": 0.0, "Zn57": 1.26, "Hf144": 1.4, "Hf179": 1.48, "Hf178": 1.39, "O88": -0.8}, "localised orbitals over the valence edge of amorphous In₃GaZn₂O₈": [{"eV": 1.57, "spin": "both", "filling": 1.0, "largest_shares": {"H261": 0.23, "O88": 0.17, "Zn57": 0.16, "O113": 0.08}}, {"eV": 4.85, "spin": "both", "filling": 0.0, "largest_shares": {"Hf144": 0.12, "Hf178": 0.11, "O113": 0.04, "Zn57": 0.04}}]}, "end": {"iao_charges": {"H261": 0.35, "Zn57": 1.12, "Hf144": 1.27, "Hf179": 1.44, "Hf178": 1.32, "O88": -0.74}, "localised orbitals over the valence edge of amorphous In₃GaZn₂O₈": [{"eV": 1.84, "spin": "both", "filling": 1.0, "largest_shares": {"Zn57": 0.3, "Hf144": 0.11, "O113": 0.1, "Hf178": 0.08}}, {"eV": 4.87, "spin": "both", "filling": 0.0, "largest_shares": {"Hf144": 0.12, "Hf178": 0.1, "Zn57": 0.06, "O113": 0.04}}]}}, "ends_in_HSE06": {"start": [{"atom": "H261", "bonds_angstrom": {"Zn57": 1.738, "Hf144": 2.262}, "bond_angles_degrees": [106.2]}, {"atom": "Zn57", "bonds_angstrom": {"H261": 1.738, "O85": 1.893, "O117": 2.015, "O73": 2.054}, "bond_angles_degrees": [82.1, 100.7, 101.7, 105.1, 114.9, 136.2]}, {"atom": "Hf144", "bonds_angstrom": {"O237": 1.996, "O113": 2.047, "O128": 2.098, "O91": 2.109, "O212": 2.19, "H261": 2.262, "O195": 2.494}}, {"atom": "Hf179", "bonds_angstrom": {"O128": 2.06, "O190": 2.06, "O127": 2.125, "O187": 2.178, "O129": 2.198, "O140": 2.302, "O97": 2.446}}, {"atom": "Hf178", "bonds_angstrom": {"O242": 1.99, "O137": 2.023, "O88": 2.035, "O113": 2.113, "O97": 2.24, "O252": 2.422}}, {"atom": "O88", "bonds_angstrom": {"Hf178": 2.035, "Hf164": 2.074, "Hf163": 2.133}, "bond_angles_degrees": [96.0, 125.6, 137.6]}], "end": [{"atom": "H261", "bonds_angstrom": {"O88": 0.969}}, {"atom": "Zn57", "bonds_angstrom": {"O85": 1.955, "O73": 2.135, "O117": 2.222, "Hf144": 2.987}, "bond_angles_degrees": [75.2, 89.4, 98.6, 102.4, 126.2, 154.0]}, {"atom": "Hf144", "bonds_angstrom": {"O237": 1.975, "O113": 2.026, "O128": 2.11, "O91": 2.125, "O212": 2.193, "Zn57": 2.987}}, {"atom": "Hf179", "bonds_angstrom": {"O128": 2.053, "O190": 2.07, "O127": 2.175, "O129": 2.176, "O187": 2.183, "O140": 2.367, "O97": 2.457}}, {"atom": "Hf178", "bonds_angstrom": {"O242": 1.957, "O137": 2.029, "O113": 2.075, "O88": 2.172, "O97": 2.204, "O252": 2.48}}, {"atom": "O88", "bonds_angstrom": {"H261": 0.969, "Hf178": 2.172, "Hf163": 2.251, "Hf164": 2.291}, "bond_angles_degrees": [87.2, 90.7, 92.9, 106.7, 125.8, 139.9]}]}, "near_atoms_in_HSE06_angstrom": {"start": {"H261": [0.55, 0.5, -1.08], "O88": [-0.56, -0.94, 0.92], "Zn57": [-0.99, 1.02, -1.68], "Hf178": [-0.03, -1.91, -0.79], "O97": [1.87, -1.47, 0.32], "O117": [-2.34, -0.22, -0.84], "Hf164": [-2.17, 0.36, 1.12], "Hf179": [2.55, 0.86, 0.63], "O127": [1.45, 0.2, 2.33], "O73": [-1.63, 2.27, -0.18], "O248": [-0.9, 1.52, 2.28], "O113": [0.02, -1.08, -2.73], "Hf163": [0.81, -1.96, 2.19], "O190": [1.53, 2.59, 0.19], "O128": [3.07, 0.32, -1.28], "Hf144": [1.78, -0.05, -2.9], "O137": [-1.81, -2.88, -0.85], "O252": [-0.05, -3.55, 1.0], "O202": [-0.57, -1.16, 3.47], "O242": [1.17, -3.32, -1.52], "O221": [-3.25, -0.89, 2.08], "Hf153": [0.05, 0.66, 3.94], "O237": [1.35, 1.85, -3.32], "Hf170": [-1.51, -4.78, 0.1], "O195": [3.96, 0.78, -3.8], "In5": [5.49, 1.62, -6.43]}, "top, those over 0.1 Å from the start": {"H261": [0.0, 0.0, 0.0], "O88": [-0.51, -0.81, 0.86], "Zn57": [-0.79, 1.02, -1.49], "Hf178": [0.03, -2.0, -0.82], "O117": [-2.48, -0.13, -0.75], "Hf164": [-2.29, 0.45, 1.16], "O113": [0.04, -1.2, -2.76], "Hf144": [1.73, -0.14, -2.91], "O237": [1.42, 1.77, -3.35], "O195": [4.26, 0.87, -4.0], "In5": [5.51, 1.49, -6.09]}, "end, those over 0.1 Å from the start": {"H261": [0.04, -0.12, 1.04], "Zn57": [-0.69, 1.02, -1.5], "Hf178": [0.07, -1.93, -0.85], "O117": [-2.44, -0.14, -0.75], "Hf164": [-2.38, 0.49, 1.14], "O113": [0.07, -1.29, -2.83], "Hf163": [0.88, -2.03, 2.24], "O128": [3.1, 0.36, -1.37], "O137": [-1.77, -2.78, -0.74], "O237": [1.45, 1.8, -3.38], "O195": [4.32, 0.9, -4.02], "In5": [5.53, 1.49, -6.06]}}, "other_routes_in_r²SCAN": ["Its top lies 0.17 eV over the given one's."], "run_times": ["r²SCAN relaxation in our DFT code (260 atoms): 135 s on 16 vCPUs (AMD EPYC).", "r²SCAN single point with a search for lower states in our DFT code, 4 runs (260 atoms): 209 to 643 s each on 32 vCPUs (AMD EPYC).", "sketches of the reaction's routes from a model of springs: 5 s on 2 vCPUs (AMD EPYC).", "searches for saddles and their ends with a learned potential, and not DFT (260 atoms): 56 s on one shared H100.", "r²SCAN single point in our DFT code, 4 runs (260 atoms): 83 to 189 s each on 16 vCPUs (AMD EPYC).", "r²SCAN relaxation of a reaction's end in our DFT code, 8 runs (260 atoms): 151 to 891 s each on 16 vCPUs (AMD EPYC, Intel Xeon).", "r²SCAN elastic band in our DFT code, 2 runs (260 atoms): 783 to 1,492 s each on 32 vCPUs (AMD EPYC).", "HSE06 relaxation in our DFT code (260 atoms): 35 s on one H200.", "HSE06 single point with a search for lower states in our DFT code (260 atoms): 1,199 s on 32 vCPUs (AMD EPYC).", "HSE06 relaxation of a reaction's end in our DFT code (260 atoms): 26 s on one H100.", "HSE06 relaxation of a reaction's end in our DFT code (260 atoms): 28 s on one H200.", "HSE06 elastic band in our DFT code (260 atoms): 125 s on one H200.", "HSE06 single point with a search for lower states in our DFT code, 2 runs (260 atoms): 66 to 70 s each on one H200.", "HSE06 single point with a search for lower states in our DFT code (260 atoms): 69 s on one H100.", "HISS single point with a search for lower states in our DFT code, 2 runs (260 atoms): 78 to 90 s each on one H200.", "HISS single point with a search for lower states in our DFT code (260 atoms): 1,479 s on 32 vCPUs (AMD EPYC).", "HISS single point with a search for lower states in our DFT code (260 atoms): 116 s on one H100.", "r²SCAN displacements of hydrogen in our DFT code, 3 runs (260 atoms): 348 to 367 s each on 16 vCPUs (AMD EPYC, Intel Xeon)."]}